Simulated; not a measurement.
{"material": "Two layers of ZrSe₂, antiparallel, at −4% biaxial strain", "series": ["Two layers of ZrSe₂, antiparallel: the biaxial strain changes"], "method": "Plane-wave PAW DFT in VASP, with static nuclei and a dipole correction, for a free-standing stack. It's relaxed in r²SCAN+rVV10 at 380 eV and 12×12 k-points, and again in each of rev-vdW-DF2, optB86b-vdW and LDA, on that method's own lattice. The lattice is the lone layer's, with the stated strain (positive is tensile). HSE06-D3(BJ) gives single points on the r²SCAN+rVV10 structures, at 350 eV and 9×9 k-points. Levels are generalised Kohn–Sham ones, on the mesh and the lines of symmetry, or for HSE06 on its mesh and at the main method's edges and valleys. Spin–orbit coupling is left out unless it's named, and starts with spin were tried in r²SCAN+rVV10. Each layer's type of structure is assumed, and it may never have been made in that form. The whole upper layer is shifted along the cell's long diagonal, and at each shift only its mean place in the plane is held. Each stacking keeps its symmetry, which in the hollows is threefold. Barriers and stresses are read from a Fourier series through those energies and slopes. Real bilayers switch by moving their walls, so the barrier gives no coercive field. Where a gap is closed, or so small that the smearing lets charge cross it, those k-points are too few. So unless a doubt says otherwise, the levels there, and any step and moved electrons, are from single points with 30×30 k-points and a smearing of 0.01 eV. Two hollows whose steps are subtracted share those settings. A stacking's energy is also from those points if both it and the first hollow have one. The structures, modes, binding energies, sliding curves and barriers keep the usual settings. The FFT grids are set by hand, so that compared runs share them, and VASP warns wherever one is under its accurate size.", "definitions": "In the eclipsed stacking the facing anions lie over each other, and the hollow ones are a third and two thirds of the cell's long diagonal from it. A stacking's letters are its planes' sites from the bottom, with capitals for the anions and a space between layers. Two layers are parallel if the sites run the same way from the first plane of each to its second. The binding energy is against the layers alone on the same lattice, per area of one interface, and a spacing is between the facing planes of atoms. The potential's step is the electrostatic potential in the vacuum above less that below, and so is positive where the dipole points up. An electron's vacuum level is that much higher below than above. The polarisation is the dipole per area, which is ε₀ times the step. The moved electrons are those that cross the middle of a gap as the layers are put together.", "known_errors": ["Against measurements, r²SCAN+rVV10's mean absolute error, as a share of their mean, is 16% for the steps of BN's and four dichalcogenides' parallel stacks of 2 to 6 layers (chiefly Wang et al., arXiv:2108.07659, and Cao et al., arXiv:2407.20303; 14 values, mostly too low; 18% in changes between like cases, with 13 of 16 the right way; mark met); 2.8% for a BN bilayer's steps up to 1.7 GPa (arXiv:2609.30491; 5 values, mostly too high; 13% in changes between like cases, with 10 of 10 the right way; mark met); 6% for the splittings at K between the layers of WSe₂ (2 values; 36% in changes between like cases, with 1 of 1 the right way; mark met); 7% for bilayers' shear modes (10 values, mostly too low; 29% in changes between like cases, with 4 of 4 the right way; mark met); 6% for their breathing modes (7 values, mostly too low; 48% in changes between like cases, with 5 of 5 the right way; mark met); 51% for a shear wall's width in WS₂ (Weston et al., arXiv:1911.12664, who don't define it; 1 value, too high; mark missed); 0.3% for hexagonal layers' lattice constants, against their bulk crystals' (11 values, mostly too high; 2.2% in changes between like cases, with 53 of 53 the right way; mark met); 1.6% for the distances between layers' middles, against their bulk crystals' (13 values, mostly too high; 3.4% in changes between like cases, with 67 of 67 the right way; mark met). The marks are our own, and were set beforehand.", "Barriers and binding energies weren't checked against measurements. In an early sample of these bilayers, the bridge's energy differs from the RPA's by 6% (40 cases, and 30% at worst) in r²SCAN+rVV10, and by 77% (40 cases, mostly above, and 124% at worst) in HSE06-D3(BJ). Neither the RPA nor HSE06-D3(BJ) has its own spacings, on which that energy depends steeply.", "The LDA has no long-range dispersion. Its binding energies in an early sample of bilayers differ from r²SCAN+rVV10's by 34% (144 cases, mostly below, and 50% at worst).", "In an early sample, Quantum ESPRESSO differs from VASP by 7% (47 cases, mostly below, and at worst −9.9 against +1.9 mV) in the step, and 11% (56 cases, mostly below, and 18% at worst) in the bridge's energy. Each such percentage is the sum of the differences' sizes over the sum of the values'. A later case can differ by more than the sample's worst.", "A Janus layer's own step differs between the codes through Quantum ESPRESSO's potentials, which were made for PBE. In one MoSSe layer its step is 11% under VASP's with PseudoDojo's and 5% over with SG15's, while harder potentials move VASP's by under 2%.", "Band edges and gaps weren't checked against measurements. These methods' gaps, HSE06's included, are usually under a free layer's quasiparticle gap."], "doubts": ["Some of these results are doubtful; see the notes after them."], "layers_from_the_bottom": [{"layer": "ZrSe₂", "structure": "octahedral (T)", "r²SCAN+rVV10": {"own_lattice_constant_A": 3.791, "strain_percent": -4.0, "size_of_its_own_step_V": 0.0}}], "symmetry": "The two hollow stackings are each other's mirror images, with the same energy and opposite dipoles. So only the first is listed, and the bridge and the eclipsed stacking have no vertical dipole.", "lattice_constant_A": {"r²SCAN+rVV10": 3.64, "rev-vdW-DF2": 3.618, "optB86b-vdW": 3.613, "LDA": 3.561}, "binding_energy_in_the_lower_hollow_meV_per_A2": {"r²SCAN+rVV10": 18.42, "LDA": 14.54}, "stackings": {"first hollow": {"sites": "AbC AcB", "spacing_A": {"r²SCAN+rVV10": 3.158, "rev-vdW-DF2": 3.053, "optB86b-vdW": 3.061, "LDA": 2.894}, "potential's_step_mV": {"r²SCAN+rVV10": 89.9, "HSE06-D3(BJ)": 81.2}, "upward_force_left_on_the_upper_layer_eV_per_A_per_cell": {"HSE06-D3(BJ)": -0.147}, "electrons_moved_up_1e12_per_cm2": {"r²SCAN+rVV10": [-2.18]}, "rise_of_the_mean_potential_at_the_atoms_between_the_layers_mV": {"r²SCAN+rVV10": 77.1, "HSE06": 69.4}, "shear_mode_of_rigid_layers_per_cm": {"r²SCAN+rVV10": 13.3, "optB86b-vdW": 13.1, "LDA": 13.6}, "breathing_mode_of_rigid_layers_per_cm": {"r²SCAN+rVV10": 31.3, "rev-vdW-DF2": 33.2, "optB86b-vdW": 32.8, "LDA": 36.7}, "gap_eV": {"r²SCAN+rVV10": 0.171, "rev-vdW-DF2": -0.201, "rev-vdW-DF2 with spin–orbit coupling": -0.364, "optB86b-vdW": -0.214, "LDA": -0.422, "HSE06": 0.486}, "valence_and_conduction_edges_against_the_vacuum_above_eV": {"r²SCAN+rVV10": [-5.476, -5.306], "rev-vdW-DF2": [-5.279, -5.481], "rev-vdW-DF2 with spin–orbit coupling": [-5.112, -5.476], "optB86b-vdW": [-5.228, -5.442], "LDA": [-5.164, -5.586], "HSE06": [-5.644, -5.157]}, "their_places": {"r²SCAN+rVV10": ["Γ, with 85% and 15% on the layers from the bottom", "M, with 2% and 98% on the layers from the bottom"], "rev-vdW-DF2 with spin–orbit coupling": ["Γ, with 56% and 44% on the layers from the bottom", "M, with 12% and 88% on the layers from the bottom"], "HSE06": ["Γ, with 82% and 18% on the layers from the bottom", "M, with 2% and 98% on the layers from the bottom"]}}, "bridge": {"sites": "midway between the hollows", "energy_over_the_first_hollow_meV_per_cell": {"r²SCAN+rVV10": 12.15, "LDA": 11.39, "HSE06-D3(BJ)": 18.97}, "spacing_A": {"r²SCAN+rVV10": 3.225, "LDA": 2.969}, "upward_force_left_on_the_upper_layer_eV_per_A_per_cell": {"HSE06-D3(BJ)": -0.139}}, "eclipsed": {"sites": "AbC CbA", "energy_over_the_first_hollow_meV_per_cell": {"r²SCAN+rVV10": 68.53, "LDA": 56.94, "HSE06-D3(BJ)": 115.33}, "spacing_A": {"r²SCAN+rVV10": 3.654, "rev-vdW-DF2": 3.518, "optB86b-vdW": 3.523, "LDA": 3.355}, "upward_force_left_on_the_upper_layer_eV_per_A_per_cell": {"HSE06-D3(BJ)": -0.122}}}, "sliding_between_the_hollows": {"change_in_the_step_from_the_first_to_the_second_mV": {"r²SCAN+rVV10": -179.8, "HSE06-D3(BJ)": -162.3}, "half_the_change_in_polarisation_pC_per_m": {"r²SCAN+rVV10": 0.796, "HSE06-D3(BJ)": 0.719}, "methods_agree_on_that_change's_sign": "yes", "barrier_from_the_lower_hollow_meV_per_cell": {"r²SCAN+rVV10": 12.15, "LDA": 11.39}, "barrier_from_the_lower_hollow_meV_per_A2": {"r²SCAN+rVV10": 1.059, "LDA": 1.037}, "largest_shear_stress_out_of_the_lower_hollow_MPa": {"r²SCAN+rVV10": 252.0, "LDA": 253.0}}, "lone_wall_between_opposite_domains": {"model": "These are worked out from each method's sliding curve and the layer's stiffness, by the continuum Frenkel–Kontorova model of two flat sheets that share the strain, and not from a cell with a wall in it. A shear wall runs along the slip, and a tensile one across it. The width is the slip over its steepest gradient.", "layer's_C11_and_C12_N_per_m": {"r²SCAN+rVV10": [91.8, 23.4], "rev-vdW-DF2": [81.6, 23.6], "optB86b-vdW": [82.2, 24.1], "LDA": [50.3, 7.7]}, "shear_wall's_energy_eV_per_nm": {"r²SCAN+rVV10": 0.663, "optB86b-vdW": 0.607, "LDA": 0.506}, "shear_wall's_width_nm": {"r²SCAN+rVV10": 4.72, "optB86b-vdW": 4.31, "LDA": 3.68}, "tensile_wall's_energy_eV_per_nm": {"r²SCAN+rVV10": 1.086, "optB86b-vdW": 1.021, "LDA": 0.777}, "tensile_wall's_width_nm": {"r²SCAN+rVV10": 7.73, "optB86b-vdW": 7.26, "LDA": 5.66}}, "r²SCAN+rVV10_along_the_long_diagonal": {"shift_from_the_eclipsed_stacking_A": [0.0, 1.051, 2.101, 2.627, 3.152], "energy_meV_per_cell": [68.53, 40.49, 0.0, 6.8, 12.15], "spacing_A": [3.654, 3.417, 3.158, 3.198, 3.225], "potential's_step_mV": [0.0, 19.7, 89.9, 61.4, 0.0]}, "r²SCAN+rVV10_structure_in_the_first_hollow": {"cell_A": [[3.1521, -1.8199, 0.0], [3.1521, 1.8199, 0.0], [0.0, 0.0, 24.0]], "fractional_positions": {"Se": "0.0000 0.0000 0.2979; 0.6667 0.6667 0.4342; 0.0000 0.0000 0.5658; 0.3333 0.3333 0.7021", "Zr": "0.3333 0.3333 0.3661; 0.6667 0.6667 0.6340"}}, "notes_on_the_results": {"doubts": ["In rev-vdW-DF2, rev-vdW-DF2 with spin–orbit coupling, optB86b-vdW and LDA the gap in the first hollow is under 0.15 eV, or closed (bands that overlap can show as a negative gap, or as a small positive one). So small a gap is rough, since the k-mesh and the smearing can move it by a few hundredths of an eV or more.", "In rev-vdW-DF2, optB86b-vdW and LDA at least one stacking is a semimetal, so the barriers, and any energies from the usual k-points, are rough. "]}, "run_times": ["r²SCAN+rVV10 relaxation in VASP, 8 runs (3 to 6 atoms): 48 to 218 s each on 8 vCPUs (AMD EPYC, Intel Xeon).", "r²SCAN+rVV10 relaxation in VASP, 4 runs (6 atoms): 210 to 643 s each on 16 vCPUs (AMD EPYC, Intel Xeon).", "r²SCAN+rVV10 single point and bands in VASP (6 atoms): 177 s on 16 vCPUs (AMD EPYC).", "r²SCAN+rVV10 single points in VASP (6 atoms): 534 s on 8 vCPUs (AMD EPYC).", "rev-vdW-DF2 relaxation in VASP, 10 runs (3 to 6 atoms): 31 to 341 s each on 8 vCPUs (AMD EPYC, Intel Xeon).", "rev-vdW-DF2 single point and bands in VASP (6 atoms): 70 s on 8 vCPUs (AMD EPYC).", "rev-vdW-DF2 single point and bands with spin–orbit coupling in VASP (6 atoms): 261 s on 16 vCPUs (Intel Xeon).", "rev-vdW-DF2 single point and bands in VASP (6 atoms): 50 s on 32 vCPUs (AMD EPYC).", "rev-vdW-DF2 single point and bands with spin–orbit coupling in VASP (6 atoms): 360 s on 32 vCPUs (AMD EPYC).", "rev-vdW-DF2 single points in VASP (6 atoms): 289 s on 8 vCPUs (AMD EPYC).", "optB86b-vdW relaxation in VASP, 10 runs (3 to 6 atoms): 43 to 386 s each on 8 vCPUs (AMD EPYC, Intel Xeon).", "optB86b-vdW single point and bands in VASP (6 atoms): 86 s on 8 vCPUs (AMD EPYC).", "optB86b-vdW single point and bands in VASP (6 atoms): 40 s on 32 vCPUs (AMD EPYC).", "optB86b-vdW single points in VASP (6 atoms): 180 s on 8 vCPUs (AMD EPYC).", "LDA relaxation in VASP, 10 runs (3 to 6 atoms): 14 to 334 s each on 8 vCPUs (AMD EPYC, Intel Xeon).", "LDA single point and bands in VASP (6 atoms): 65 s on 8 vCPUs (AMD EPYC).", "LDA single point and bands in VASP (6 atoms): 175 s on 32 vCPUs (Intel Xeon).", "LDA single points in VASP (6 atoms): 251 s on 8 vCPUs (AMD EPYC).", "HSE06-D3(BJ) single point in VASP, 3 runs (6 atoms): 627 to 976 s each on 32 vCPUs (AMD EPYC, Intel Xeon).", "r²SCAN+rVV10 single points with spin in VASP (6 atoms): 454 s on 8 vCPUs (AMD EPYC).", "r²SCAN+rVV10 single points of the layers, together and alone, in VASP (6 atoms): 189 s on 8 vCPUs (Intel Xeon)."]}